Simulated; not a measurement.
{"formula": "Y3Ni2Cu", "space_group": "P4/mmm", "property": "plasma frequency and Fermi velocity", "method": {"name": "r²SCAN", "program": "The DFT code and BoltzTraP2 26.3.1", "known_error": "In our tests on 28 metals, its plasma frequencies missed the measured ones by 13% in the median and were mostly too high, most of all in the magnets Fe and FeSn, at 1.7 and 2.6 times the measured."}, "notes": ["BoltzTraP2 interpolated the bands from 2730 irreducible k-points. The sums over the Fermi surface are at 300 K, without spin–orbit coupling. The plasma frequency is Drude's, unscreened. All electrons are taken to have one mean free path λ, which isn't calculated. Correlations that make electrons heavier are left out."], "structure": {"cell": {"a": 3.392, "c": 10.249}, "sites": [["Y", "1a", 0, 0, 0], ["Y", "2g", 0, 0, 0.3258], ["Ni", "2h", 0.5, 0.5, 0.1632], ["Cu", "1d", 0.5, 0.5, 0.5]], "relaxed_in": "r²SCAN", "starting_structure": "a calculated one from the Alexandria database"}, "values": {"plasma_frequency_eV": 4.98, "rms_fermi_velocity_1e5_m_per_s": 5.32, "resistivity_times_mean_free_path_1e-16_ohm_m2": 10.9, "lowest_plasma_frequency_eV": 4.2, "highest_plasma_frequency_eV": 5.32, "resistivity_times_mean_free_path_along_best_axis_1e-16_ohm_m2": 9.67, "resistivity_times_mean_free_path_along_worst_axis_1e-16_ohm_m2": 14.7}, "ground_state": {"method": "r²SCAN", "program": "dft", "energy_above_hull_meV_per_atom": 52, "magnetic_order": "none"}, "notes_on_the_results": {"notes": ["The plasma frequency is 5.32 eV in the ab plane and 4.20 along c, with a root mean square of 4.98. On their own k-mesh, these sums have 0.66 states per eV and atom at the Fermi level.", "The resistivity times λ is 9.67 × 10⁻¹⁶ Ω m² in the ab plane and 14.7 along c, with a harmonic mean of 10.9."]}, "run_times": {"this_property": ["r²SCAN single point with band energies, 2 runs (6 atoms, 384 k-points): 19 s (bands at 72 k-points) and 20 s (bands at 180 k-points) on 4 vCPUs (Intel Xeon).", "r²SCAN single point with band energies, 8 runs (6 atoms, 384 k-points): from 5 s (bands at 320 k-points) to 25 s (bands at 1,365 k-points) on 16 vCPUs, summing to 1.7 min.", "BoltzTraP2, band interpolation and Boltzmann transport, 5 runs (6 atoms, 6 bands): from 6 s (72 irreducible k-points) to 60 s (2,730 irreducible k-points) on 4 vCPUs (AMD EPYC), summing to 92 s.", "Together these used 36 vCPU-minutes."]}}